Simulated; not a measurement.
{"formula": "K2Cd(SeO3)2", "space_group": "R-3m", "property": "point defect", "of": {"defect": "Ni on Cd's site"}, "method": {"name": "r²SCAN supercell at one k-point, searched from several starting structures in PBEsol, corrected for its size, and set against HSE06's band edges", "program": "VASP 6.6.1, with our DFT code for the band edges and the permittivity, and pydefect 0.10.1 for the correction", "known_error": "Twenty-nine levels of Ti to Cu, nearly all in tetrahedral semiconductors, were 0.2 eV from measured ones on average, but both in gaps of over 3.5 eV were 0.8 too high; formation energies were 0.5 eV off for Schottky and Frenkel pairs, nearly all in halides, and a like calculation of neutral oxygen vacancies was 0.8 eV off."}, "notes": ["Charges from +2 to −2 were calculated, in a supercell of 66 atoms whose images lie 10.7 Å apart. There, at one mean-value k-point, away from Γ, VASP relaxed 26 defect structures with PBEsol, and then, with r²SCAN, the best at each charge that the defect held. A relaxation stops, often at its first step in the second functional, once it is predicted to gain under 4 meV more in the first or 8 meV in the second, and that gain is counted. One that runs out of steps may have up to 50 meV left. The size correction (after Kumagai and Oba) uses a static permittivity of 5.0 to 10.4 by axis.", "An electron that might trap itself beside it wasn't sought. Only the nearest neighbours are listed, so longer bonds may be left out.", "The remaining notes are on the crystal's structure and ground state.", "The gap in r²SCAN is typically 20 to 30% too narrow, by our tests."], "caution": "Some of these results are doubtful; see the notes after them.", "values": {"stable_charges": null, "transition_levels": null, "formation_energy_with_fermi_level_at_valence_band_top_eV": null, "formation_energy_with_fermi_level_in_mid_gap_eV": null}, "structure": {"cell": {"a": 5.699, "c": 18.914}, "sites": [["K", "6c", 0, 0, 0.196], ["Cd", "3a", 0, 0, 0], ["Se", "6c", 0, 0, 0.3762], ["O", "18h", 0.1561, 0.8439, 0.5861]], "relaxed_in": "r²SCAN", "starting_structure": "a measured one from the Crystallography Open Database"}, "ground_state": {"method": "r²SCAN", "program": "our DFT code", "energy_above_hull_meV_per_atom": 0, "magnetic_order": "none"}, "notes_on_the_results": {"notes": ["The band edges are HSE06's, by our DFT code, 5.5 eV apart. Aligned by the mean electrostatic potential, HSE06's valence-band top lies 0.63 eV below r²SCAN's, and its conduction-band bottom 0.37 eV above r²SCAN's, whose gap is 4.46 eV with the supercell's settings. Unless it is said below, a deep level stays put while those edges move, so its depth changes by that edge's shift.", "The defect's levels aren't settled, since at a charge of −2 a run didn't finish or didn't settle.", "The study goes on without counting those runs of the defect, so none of the numbers below is settled. As the Fermi level rises through the gap, the defect's charge goes from +2 to +1, then 0, then −2. (+2/+1) lies 0.51 eV above the valence-band top and 4.96 eV below the conduction-band bottom. (+1/0) lies 0.97 eV above the valence-band top and 4.50 eV below the conduction-band bottom. (0/−2) lies 4.84 eV above the valence-band top and 0.63 eV below the conduction-band bottom. It takes more than one electron at once, but there the charge −1 lies 0.03 eV higher, so near that a negative U isn't shown.", "At a charge of 0, with two unpaired electrons and 86% of the atoms' spin on one Ni, it has 6 O at 2.11 Å, where Cd had 6 O at 2.32 Å. At a charge of +1, with one unpaired electron and 75% of the atoms' spin on one Ni, it has 6 O at 1.92 to 2.18 Å, where Cd had 6 O at 2.32 Å. At a charge of +2, it has 6 O at 1.92 Å, where Cd had 6 O at 2.32 Å. At a charge of −2, it has 2 O at 1.89 Å, where Cd had 6 O at 2.32 Å (of which 4 O are now 2.92 to 3.75 Å away), and lies 1.4 Å off the site.", "Formation energy, not settled: 0.04 eV with the Fermi level in mid-gap (−1.44 eV at the valence-band top and −1.23 eV at the conduction-band bottom), under the conditions of growth that favour the defect most, with chemical potentials, counted from the elements at 0 K, of −0.88 eV for Ni and −1.44 eV for Cd, in equilibrium with solid K₂Ni(SeO₃)₂ from OQMD. Where the energy is below zero, the defect would form until it had moved the Fermi level.", "At a charge of +1 the defect can capture an electron from the conduction-band bottom, which frees 4.50 eV. Its luminescence isn't settled, since its levels aren't, so these numbers are only for information. The atoms then move, by 5.4 amu^½ Å in mass-weighted distance, and give 1.30 eV to phonons, so the emission peaks at 3.20 eV. Of that relaxation, 0.38 eV is the correction for the cell's size, mostly for the ions' polarisation beyond it. The motion and its forces are only those within the cell. By the forces that set off that motion, the phonons' mean energy is 62 meV, and so the Huang–Rhys factor is 21. That makes the band 0.67 eV wide at half its height in the cold, and 0.73 eV at 300 K. The two states' parabolas cross 2.0 eV up, which is the classical barrier to capture without light. Any error in HSE06's gap passes into these energies.", "At a charge of −2 at least one starting structure didn't settle, or rearranged the whole cell, and is left out. Where Ni has a partly filled d or f shell, its levels are less sure, since r²SCAN misplaces such a shell."]}, "run_times": {"this_property": ["Our DFT code, r²SCAN single point (11 atoms, 4×4×4 k-mesh): 6 s on 4 vCPUs (Intel Xeon).", "Our DFT code, HSE06 single point with band energies (11 atoms, 36 k-points, bands at 3 k-points): 32 s on 16 vCPUs (Intel Xeon).", "Our DFT code, r²SCAN single point with band energies (11 atoms, 100 k-points, bands at 4 k-points): 9 s on 4 vCPUs (Intel Xeon).", "Our DFT code, r²SCAN DFPT Γ-point phonons, permittivity and Born charges with their ground state (11 atoms, 4×4×4 k-mesh, further k-points of its own for the field's response): 27 s on 16 vCPUs (Intel Xeon).", "pydefect, finite-size charge corrections, 26 runs: 2 to 5 s each on 4 vCPUs, summing to 68 s.", "Its runs, timed or not, include those on the perfect crystal, and any on an element, but not those behind its hull of competing phases."]}}